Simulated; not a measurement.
{"material": "amorphous SiO₂/largely crystalline HfO₂ with an oxide layer of 75% Ge and 25% Th", "family": "dipole layers between amorphous silica and largely crystalline hafnia", "design": {"dopant": "Ge", "codopant": "Th", "share": 25}, "added_cations_1e14_per_cm2": {"Ge": 5.44, "Th": 1.81}, "method": "Learned potentials made this structure. NEP89 quenched the two films, and PET-MAD relaxed them, and then, with every mass set to 25 u, melted the middle of the stack at 5000 K, held it at 3200 K for 4.5 ps, cooled it to 1400 K in 9 ps and then to 100 K, and relaxed it. r²SCAN at 500 eV (PAW, Γ point, dipole correction) then relaxed it for up to 12 steps, towards 0.12 eV/Å. Atoms tagged 0 stayed where the potentials put them, and those tagged 2 moved as one body. The undoped stacks' and crystalline oxides' values were calculated beforehand in the DFT code, with the same PAW files. A threshold shift is the vacuum step of a blank, which is the same stack with a layer of HfO₂, less this stack's.", "check_against_measurements": "This method missed its check: for six elements, differences between mean shifts were 0.32 V off, where 0.25 was allowed and predicting no change gives 0.44. That supports a large change's direction, and not its size. The other quantities are unchecked. No measured shift was compared for Ge. No measured shift was compared for Th.", "limits": "There is no silicon channel, gate metal or fixed charge, and the layer was put at the interface by hand. The potentials have no explicit long-range electrostatics. PET-MAD's energies favour large dipoles more than r²SCAN's do, so it probably exaggerates differences between layers. The slab's free faces can set its gap. The melt's height is fixed by an assumed volume for each oxide, which the added thickness mostly repeats.", "note": "This is one small glass. Its step scatters from glass to glass by 0.6 to 1.2 V, depending on the layer, so only the mean of many is a prediction. A state's shares are as the DFT code divides it among the atoms, and another division would give other shares.", "zero_of_the_shifts": "The blank only adds HfO₂ to HfO₂, which should shift nothing, yet its vacuum step lies 0.26 ± 0.05 V from that of the stack with no layer, for an unknown cause. So the zero of these shifts is unsure by about that much, and those from the blank were mostly more negative than the measured ones. This layer's mean shift is negative from the blank and positive from the stack with no layer, so the calculation doesn't show which way it moves a threshold.", "threshold_shift_of_all_cells_V": {"mean": -0.106, "standard_error": 0.07, "cells": 124, "mean_from_the_stack_with_no_layer": 0.166}, "r2SCAN": {"vacuum_step_hafnia_less_silica_eV": -1.434, "slab_gap_eV": 4.377, "highest_filled_state_shares": {"O": 0.95, "Si": 0.0, "Hf": 0.05, "Th": 0.0, "Ge": 0.0}, "lowest_empty_state_shares": {"O": 0.41, "Si": 0.0, "Hf": 0.57, "Th": 0.01, "Ge": 0.01}, "threshold_shift_V": -0.192, "largest_force_left_eV_per_angstrom": 0.093, "dopants": {"Ge": {"effective_coordination_number": 4.3, "oxygen_bond_angstrom": 1.787, "share_of_its_oxygens_on_Si": 0.33, "share_of_its_oxygens_on_Hf": 0.54}, "Th": {"effective_coordination_number": 6.81, "oxygen_bond_angstrom": 2.401, "share_of_its_oxygens_on_Si": 0.2, "share_of_its_oxygens_on_Hf": 0.8}}, "Si_O_Si_bridges": 42, "oxygens_on_one_Si": 12, "O_O_bonds": 0}, "structure_from_the_learned_potentials": {"cell_angstrom": [10.5, 10.5, 29.0], "elements": "O Si O O O O O O O O O O O Si Si Si O O Si Si O O O O Si Si O Si Si O Si O Si O O O O Si O Si Si O O O Si O O O O O Si O O O O O O O Si O Si O Si O O Si Si Si Si O O O O Hf O O O Hf O O O Hf O O Hf O O Hf Hf O O Hf O O O O Hf O O O O Hf Hf O Hf O Hf Hf O Hf O O O Hf O O Hf O O Hf O O O Hf Hf O Hf O O O O Hf Hf O O Hf O O O O O Hf O O Th O O O Ge Ge Ge O O O O O Ge O O O O Ge O O O O Ge Th", "tags": "100110001110111100110010000011100110110001111101011010011110000111001100121121222111221122211111122121222221211212221121221121112212211221112221111111111111111111111111", "positions_angstrom": [[9.999, 2.642, 16.213], [8.002, 7.991, 5.922], [7.133, 3.147, 7.293], [7.815, 6.647, 9.373], [4.021, 7.757, 9.381], [8.863, 3.274, 5.386], [6.727, 7.056, 5.536], [1.797, 2.548, 8.372], [4.462, 9.566, 11.047], [4.025, 4.572, 12.827], [6.633, 8.127, 11.654], [3.029, 1.208, 6.458], [0.55, 7.209, 17.188], [5.227, 3.532, 13.202], [10.064, 4.028, 11.541], [5.135, 8.555, 12.186], [7.755, 9.486, 5.261], [6.931, 1.698, 5.036], [3.288, 5.926, 12.37], [3.245, 1.336, 14.158], [6.109, 5.636, 7.668], [7.339, 0.576, 7.397], [10.458, 3.918, 9.944], [2.779, 5.827, 8.274], [5.842, 5.8, 6.081], [6.678, 1.872, 8.164], [9.803, 2.257, 7.841], [6.895, 0.259, 5.838], [4.732, 9.191, 9.452], [8.927, 8.21, 15.992], [0.347, 6.218, 13.57], [10.271, 7.116, 8.054], [10.006, 3.238, 6.523], [7.762, 0.236, 11.64], [6.012, 3.093, 11.846], [5.298, 10.439, 5.84], [7.278, 4.322, 9.801], [7.237, 3.091, 10.812], [10.113, 4.796, 6.969], [2.876, 5.554, 6.674], [8.895, 7.682, 8.712], [7.102, 1.88, 9.721], [8.639, 3.219, 11.647], [8.726, 9.619, 14.032], [9.904, 8.916, 14.871], [10.11, 5.492, 12.294], [8.03, 8.326, 7.507], [2.714, 5.816, 10.849], [1.516, 6.285, 6.089], [4.574, 2.175, 13.832], [0.961, 1.611, 12.022], [4.183, 9.732, 8.006], [4.219, 7.232, 12.339], [0.881, 2.665, 5.874], [4.234, 6.1, 5.951], [9.038, 8.781, 9.925], [2.372, 1.276, 12.77], [6.342, 9.444, 9.35], [3.652, 6.222, 9.581], [3.01, 3.944, 6.481], [10.464, 6.344, 6.63], [6.355, 4.455, 5.266], [4.367, 0.51, 7.044], [1.999, 6.108, 13.407], [0.697, 1.473, 10.387], [6.581, 5.612, 9.198], [2.219, 2.569, 6.792], [7.271, 3.165, 5.68], [0.379, 2.528, 9.15], [5.126, 5.601, 9.94], [9.401, 7.14, 5.624], [5.075, 1.674, 7.946], [7.304, 1.858, 20.359], [9.134, 9.99, 23.536], [3.965, 9.786, 20.237], [7.396, 7.092, 20.402], [5.634, 8.526, 22.142], [9.037, 5.882, 19.812], [2.134, 0.749, 21.956], [2.135, 3.275, 22.144], [7.385, 0.783, 23.911], [7.551, 9.132, 17.415], [5.731, 2.077, 18.402], [0.391, 1.35, 20.333], [7.383, 7.408, 22.432], [3.883, 6.034, 23.903], [3.87, 4.559, 19.596], [9.196, 6.21, 16.522], [2.135, 9.992, 23.537], [3.885, 8.842, 23.963], [9.132, 0.744, 21.953], [5.483, 0.658, 19.832], [0.463, 4.583, 19.73], [1.89, 4.382, 17.448], [3.227, 8.704, 16.603], [7.424, 4.643, 20.082], [7.338, 3.271, 18.648], [3.885, 0.784, 23.907], [2.135, 8.524, 22.145], [5.946, 9.222, 16.293], [5.635, 6.0, 21.95], [2.245, 5.634, 19.821], [3.884, 2.159, 22.436], [9.134, 3.27, 22.147], [5.634, 4.743, 23.532], [7.381, 3.594, 23.962], [3.883, 7.41, 22.434], [0.249, 3.256, 17.985], [7.383, 8.842, 23.959], [3.853, 8.497, 18.636], [4.355, 4.54, 16.106], [0.386, 3.591, 23.962], [1.669, 1.703, 18.088], [5.635, 9.993, 23.536], [9.136, 8.521, 22.144], [0.382, 6.032, 23.912], [8.991, 0.646, 19.853], [3.776, 0.328, 18.03], [9.138, 5.993, 21.951], [2.269, 0.591, 19.818], [2.129, 5.998, 21.953], [3.885, 3.593, 23.962], [0.355, 7.257, 20.092], [2.207, 0.046, 16.571], [0.384, 7.404, 22.437], [3.905, 7.098, 20.352], [5.73, 6.068, 19.715], [2.566, 1.872, 15.562], [0.385, 8.841, 23.964], [7.384, 6.035, 23.903], [4.275, 7.123, 15.031], [2.134, 4.742, 23.535], [7.383, 2.156, 22.437], [2.8, 6.76, 18.249], [7.245, 3.119, 16.478], [0.385, 2.156, 22.436], [5.634, 3.276, 22.141], [7.084, 10.067, 19.196], [9.595, 9.612, 18.683], [9.088, 2.188, 18.627], [5.637, 0.75, 21.955], [9.134, 4.741, 23.536], [0.382, 0.781, 23.907], [3.758, 1.929, 20.248], [2.578, 6.239, 16.07], [9.107, 4.718, 17.959], [5.344, 9.263, 13.6], [10.403, 0.629, 12.707], [0.218, 8.26, 18.579], [6.185, 4.638, 15.976], [7.51, 9.287, 10.664], [0.566, 9.794, 15.606], [0.027, 7.796, 13.82], [8.142, 0.4, 16.668], [5.647, 7.656, 18.449], [3.447, 10.313, 14.823], [8.445, 1.913, 15.852], [0.669, 3.174, 12.368], [1.686, 9.372, 18.665], [6.022, 4.764, 17.969], [8.756, 7.256, 18.292], [8.71, 0.534, 13.072], [8.152, 1.818, 14.113], [0.085, 5.594, 15.057], [6.241, 4.211, 14.234], [7.36, 5.926, 15.909], [4.642, 8.844, 15.189], [3.79, 3.05, 17.801]]}, "structure_after_r2SCAN": {"cell_angstrom": [10.5, 10.5, 29.0], "elements": "O Si O O O O O O O O O O O Si Si Si O O Si Si O O O O Si Si O Si Si O Si O Si O O O O Si O Si Si O O O Si O O O O O Si O O O O O O O Si O Si O Si O O Si Si Si Si O O O O Hf O O O Hf O O O Hf O O Hf O O Hf Hf O O Hf O O O O Hf O O O O Hf Hf O Hf O Hf Hf O Hf O O O Hf O O Hf O O Hf O O O Hf Hf O Hf O O O O Hf Hf O O Hf O O O O O Hf O O Th O O O Ge Ge Ge O O O O O Ge O O O O Ge O O O O Ge Th", "tags": "100110001110111100110010000011100110110001111101011010011110000111001100121121222111221122211111122121222221211212221121221121112212211221112221111111111111111111111111", "positions_angstrom": [[9.683, 2.322, 16.085], [8.002, 7.991, 5.922], [7.133, 3.147, 7.293], [7.884, 6.554, 9.347], [3.46, 7.945, 9.476], [8.863, 3.274, 5.386], [6.727, 7.056, 5.536], [1.797, 2.548, 8.372], [4.5, 9.487, 11.107], [3.809, 4.365, 12.74], [6.564, 7.911, 11.693], [3.029, 1.208, 6.458], [0.195, 6.831, 16.966], [4.967, 3.28, 13.135], [9.899, 3.895, 11.475], [5.066, 8.364, 12.201], [7.755, 9.486, 5.261], [6.931, 1.698, 5.036], [3.137, 5.77, 12.331], [3.005, 1.037, 14.077], [6.109, 5.636, 7.668], [7.339, 0.576, 7.397], [10.372, 3.82, 9.917], [2.779, 5.827, 8.274], [5.842, 5.8, 6.081], [6.678, 1.872, 8.164], [9.803, 2.257, 7.841], [6.895, 0.259, 5.838], [4.567, 9.124, 9.479], [8.591, 7.845, 15.761], [0.138, 6.03, 13.426], [10.271, 7.116, 8.054], [10.006, 3.238, 6.523], [7.48, 0.074, 11.53], [5.79, 2.852, 11.805], [5.298, 10.439, 5.84], [6.896, 4.339, 9.904], [7.036, 3.05, 10.818], [10.113, 4.796, 6.969], [2.876, 5.554, 6.674], [8.895, 7.682, 8.712], [7.093, 1.872, 9.702], [8.444, 3.182, 11.612], [8.474, 9.364, 13.834], [9.591, 8.63, 14.72], [9.931, 5.389, 12.12], [8.03, 8.326, 7.507], [2.614, 5.688, 10.798], [1.516, 6.285, 6.089], [4.314, 1.917, 13.759], [0.746, 1.449, 11.955], [4.183, 9.732, 8.006], [4.069, 7.083, 12.293], [0.881, 2.665, 5.874], [4.234, 6.1, 5.951], [8.954, 8.744, 9.951], [2.126, 1.043, 12.704], [6.197, 9.073, 9.3], [3.495, 6.353, 9.603], [3.01, 3.944, 6.481], [10.464, 6.344, 6.63], [6.355, 4.455, 5.266], [4.367, 0.51, 7.044], [1.793, 5.912, 13.304], [0.617, 1.369, 10.312], [6.508, 5.709, 9.209], [2.219, 2.569, 6.792], [7.271, 3.165, 5.68], [0.362, 2.471, 9.12], [5.075, 6.061, 9.888], [9.401, 7.14, 5.624], [5.075, 1.674, 7.946], [6.881, 1.372, 20.172], [8.702, 9.459, 23.349], [3.572, 9.3, 20.088], [6.972, 6.611, 20.197], [5.202, 7.996, 21.956], [8.614, 5.43, 19.634], [1.702, 0.219, 21.769], [1.703, 2.744, 21.958], [6.952, 0.253, 23.725], [7.266, 8.825, 17.173], [5.325, 1.608, 18.213], [-0.023, 0.94, 20.128], [6.951, 6.877, 22.246], [3.45, 5.503, 23.717], [3.476, 4.105, 19.453], [8.866, 5.824, 16.351], [1.702, 9.461, 23.35], [3.453, 8.311, 23.777], [8.7, 0.213, 21.766], [5.066, 0.168, 19.634], [0.004, 4.105, 19.647], [1.509, 3.98, 17.463], [2.825, 8.306, 16.423], [7.026, 4.157, 19.907], [6.929, 2.792, 18.488], [3.452, 0.253, 23.721], [1.702, 7.994, 21.958], [5.519, 8.864, 16.319], [5.203, 5.47, 21.764], [1.812, 5.159, 19.609], [3.452, 1.628, 22.25], [8.702, 2.739, 21.961], [5.202, 4.212, 23.346], [6.949, 3.063, 23.776], [3.45, 6.88, 22.247], [-0.136, 2.812, 17.936], [6.951, 8.311, 23.772], [3.45, 8.027, 18.484], [3.969, 4.169, 15.958], [-0.047, 3.06, 23.776], [1.306, 1.256, 17.922], [5.203, 9.462, 23.349], [8.704, 7.99, 21.958], [-0.051, 5.501, 23.726], [8.579, 0.193, 19.674], [3.394, -0.142, 17.913], [8.705, 5.463, 21.765], [1.865, 0.108, 19.651], [1.696, 5.468, 21.767], [3.452, 3.062, 23.775], [-0.037, 6.78, 19.908], [1.868, -0.326, 16.424], [-0.049, 6.874, 22.251], [3.439, 6.612, 20.182], [5.276, 5.556, 19.563], [2.318, 1.54, 15.486], [-0.048, 8.31, 23.777], [6.951, 5.504, 23.717], [3.971, 6.758, 14.906], [1.702, 4.212, 23.349], [6.951, 1.626, 22.251], [2.374, 6.334, 18.07], [6.89, 2.763, 16.336], [-0.048, 1.625, 22.25], [5.202, 2.745, 21.955], [6.715, 9.627, 18.978], [9.238, 9.238, 18.453], [8.669, 1.732, 18.434], [5.204, 0.219, 21.768], [8.702, 4.211, 23.349], [-0.05, 0.251, 23.721], [3.362, 1.441, 20.075], [2.222, 5.861, 15.921], [8.763, 4.331, 17.787], [5.222, 8.973, 13.664], [10.144, 0.456, 12.544], [-0.203, 7.808, 18.401], [5.816, 4.328, 15.903], [7.353, 9.072, 10.633], [0.2, 9.52, 15.502], [-0.165, 7.592, 13.684], [7.792, 0.065, 16.41], [5.154, 7.077, 18.286], [3.153, 9.982, 14.68], [8.129, 1.628, 15.692], [0.444, 3.004, 12.345], [1.288, 8.896, 18.546], [5.594, 4.283, 17.823], [8.48, 6.883, 18.125], [8.464, 0.322, 12.936], [7.875, 1.598, 13.953], [-0.213, 5.314, 14.847], [5.971, 3.962, 14.167], [6.969, 5.644, 15.895], [4.308, 8.478, 15.114], [3.418, 2.631, 17.649]]}, "run_times": ["melt and quench of 2 cells with the learned potential PET-MAD, 64 runs (168 atoms): 2,076 to 5,942 s each on 4 vCPUs (AMD EPYC, Intel Xeon).", "r²SCAN relaxation, 127 runs (168 atoms): 163 to 1,431 s each on 16 vCPUs (AMD EPYC, Intel Xeon).", "HSE06 single point, 4 runs (168 atoms): 518 to 877 s each on 16 vCPUs (AMD EPYC, Intel Xeon)."]}